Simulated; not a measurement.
{"material": "rutile TiO₂ with 1 Sb for Ti and 1 N for O in 16 formula units, in the lowest arrangement found, stress-free", "wanted": "its energy against competing phases", "series": ["rutile TiO₂ with 1 M for Ti and 1 N for O in 16 formula units, in the lowest arrangement found, stress-free: M changes", "rutile TiO₂ with n times 1 Sb for Ti and 1 N for O, in the lowest arrangement found, stress-free: the share changes"], "method": "Plane-wave PAW DFT in VASP 6.6.1 (a patched build, r10), at 0 K and without spin, in a neutral periodic cell, Ti₁₅SbO₃₁N. It has a cutoff of 600 eV, mostly the GW potentials, a correction for Pulay stress, and 8 k-points, moved a quarter of a step off Γ. The learned potential PET-MAD relaxed all 8 distinct arrangements of the added and missing atoms. It then searched for distortions from 178 shaken starts, and PBEsol relaxed its lowest 4 minima and went on from the lowest. The arrangements had two searches, of which the second and longer favoured symmetric ones, and replaced the first only if PBEsol put it 3 meV per formula unit lower. Each functional relaxed the atoms and the lattice itself, and went on downhill wherever a vibration at Γ was unstable, alone or with a strain, whose stiffness was taken from the learned potential. So only distortions with this cell's period were tried. Each other phase has its own search and relaxations, in a cell and on a k-mesh of its own. The α-PbO₂-type cell had no test of its vibrations in DFT. HSE06's energies are for the r²SCAN+rVV10 structures, as PBEsol's on a fine k-mesh plus the hybrid's change from it on a coarse one.", "definitions": "A formula unit is that of the undoped host, TiO₂, with its share of any added or missing atoms. Energies have no zero-point or thermal part, and no surfaces. A cell's framework is the bonds of the cations on Ti's sites, up to 1.3 times each one's mean length. The cell counts as its phase while it keeps most of the ideal framework's bonds, gains few others, and keeps roughly its shape, so it may be tilted, distorted, or rebuilt around a dopant. Coordinations are Hoppe's effective ones.", "known_errors": ["Against measurements, where the first method is judged by marks that were set beforehand.", "The enthalpy from undoped rutile to anatase, brookite and α-PbO₂-type TiO₂, in r²SCAN+rVV10, PBEsol, the LDA and HSE06: 3 changes are off by 169%, 287%, 240% and 305% of their mean size (mark 50%); the sign is right in 0, 0, 0 and 0 of 3 (mark 100%). That misses.", "Every method here puts undoped anatase, brookite and α-PbO₂-type TiO₂ below rutile, though all three are measured to lie above it.", "In four cases, finer k-meshes moved these energies by up to 1.5 meV per formula unit (6% of that difference), and HSE06's by up to 4 meV (1% of that one).", "A doped cell is one arrangement, and not an average over them. So the arrangement, and the cell's shape, can decide the sign of a change, and of a trend with the share.", "The learned potential slightly favours polar forms. Of the first 135 cells that were searched again from another seed, two ended lower, by 1 and 4 meV per formula unit. "], "the anatase phase's energy over the rutile one's, in meV per formula unit": {"r²SCAN+rVV10": 12.8, "PBEsol": -47.4, "LDA": -18.3, "HSE06": -77.8, "methods_agree_on_the_sign": "no"}, "the α-PbO₂-type phase's energy over the rutile one's, in meV per formula unit": {"r²SCAN+rVV10": -26.1, "PBEsol": -23.3, "LDA": -29.9, "HSE06": -8.9, "methods_agree_on_the_sign": "yes"}, "changes": {"from": "rutile TiO₂, stress-free", "the anatase phase's energy over the rutile one's, in meV per formula unit": {"r²SCAN+rVV10": 17.1, "PBEsol": 15.4, "LDA": 16.3, "HSE06": 13.5, "methods_agree_on_the_sign": "yes"}, "the α-PbO₂-type phase's energy over the rutile one's, in meV per formula unit": {"r²SCAN+rVV10": 0.5, "PBEsol": -0.9, "LDA": -1.4, "HSE06": -2.7, "methods_agree_on_the_sign": "too close to tell"}}, "each_phase_in_r²SCAN+rVV10": {"rutile": {"space_group": "Fmm2", "a_b_c_A": [4.595, 4.595, 2.968], "volume_per_formula_unit_A3": 31.34, "mean_bond_A_and_coordination": {"Ti": [1.957, 5.9], "Sb": [1.988, 6.0]}, "framework's_bonds": {"ideal": 96, "lost": 0, "new": 0}, "largest_shift_from_an_ideal_site_A": 0.11, "HSE06_gap_eV": 3.03}, "anatase": {"space_group": "Pm", "a_b_c_A": [3.781, 3.791, 9.595], "volume_per_formula_unit_A3": 34.39, "mean_bond_A_and_coordination": {"Ti": [1.948, 5.9], "Sb": [1.983, 6.0]}, "framework's_bonds": {"ideal": 96, "lost": 0, "new": 0}, "largest_shift_from_an_ideal_site_A": 0.11, "HSE06_gap_eV": 3.08}, "α-PbO₂-type": {"space_group": "P1", "a_b_c_A": [4.549, 5.512, 4.908], "volume_per_formula_unit_A3": 30.76, "mean_bond_A_and_coordination": {"Ti": [1.944, 5.5], "Sb": [1.995, 6.0]}, "framework's_bonds": {"ideal": 96, "lost": 0, "new": 0}, "largest_shift_from_an_ideal_site_A": 0.14, "HSE06_gap_eV": 3.27}}, "run_times": ["a search with the learned potential PET-MAD, 3 runs (48 atoms): 156 to 236 s each on 16 vCPUs (AMD EPYC).", "a search with the learned potential PET-MAD, 3 runs (48 atoms): 143 to 511 s each on 32 vCPUs (AMD EPYC, Intel Xeon).", "PBEsol relaxation in VASP, 18 runs (48 atoms): 150 to 1,320 s each on 32 vCPUs (AMD EPYC, Intel Xeon).", "PBEsol forces on displaced atoms in VASP, 21 runs (48 atoms): 1,288 to 4,342 s each on 32 vCPUs (AMD EPYC, Intel Xeon).", "r²SCAN+rVV10 relaxation in VASP, 5 runs (48 atoms): 784 to 2,593 s each on 32 vCPUs (AMD EPYC, Intel Xeon).", "PBEsol permittivity and Born charges by perturbation theory in VASP, 3 runs (48 atoms): 5,092 to 6,129 s each on 32 vCPUs (AMD EPYC, Intel Xeon).", "r²SCAN+rVV10 forces on displaced atoms in VASP, 11 runs (48 atoms): 926 to 2,070 s each on 32 vCPUs (AMD EPYC, Intel Xeon).", "r²SCAN+rVV10 relaxation under constant forces in VASP, 3 runs (48 atoms): 1,927 to 3,161 s each on 32 vCPUs (AMD EPYC).", "r²SCAN+rVV10 levels on a fine mesh in VASP (48 atoms): 1,196 s on 32 vCPUs (AMD EPYC).", "PBEsol relaxation under constant forces in VASP, 3 runs (48 atoms): 887 to 1,259 s each on 32 vCPUs (AMD EPYC, Intel Xeon).", "PBEsol levels on a fine mesh in VASP, 4 runs (48 atoms): 816 to 1,074 s each on 32 vCPUs (AMD EPYC, Intel Xeon).", "LDA relaxation in VASP, 3 runs (48 atoms): 230 to 1,114 s each on 32 vCPUs (AMD EPYC).", "LDA forces on displaced atoms in VASP, 4 runs (48 atoms): 407 to 1,909 s each on 32 vCPUs (AMD EPYC).", "LDA permittivity and Born charges by perturbation theory in VASP (48 atoms): 2,684 s on 32 vCPUs (AMD EPYC).", "LDA relaxation under constant forces in VASP (48 atoms): 1,102 s on 32 vCPUs (AMD EPYC).", "LDA levels on a fine mesh in VASP (48 atoms): 1,151 s on 32 vCPUs (AMD EPYC).", "HSE06 single point in VASP, 3 runs (48 atoms): 1,743 to 1,902 s each on 32 vCPUs (AMD EPYC).", "dielectric-dependent hybrid single point in VASP (48 atoms): 1,747 s on 32 vCPUs (Intel Xeon)."]}